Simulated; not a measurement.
{"formula": "YScAu4Al2", "space_group": "R-3m", "property": "Mössbauer parameters", "of": {"nucleus": "197Au"}, "method": {"name": "r²SCAN", "program": "dft", "known_error": "Those of linear gold(I) were 11 to 38% too small, and those of square-planar gold(III) up to 1.9 mm/s off, most of all where the measured one is near zero."}, "notes": ["Spin–orbit coupling is left out, which can move the gradients at and beside Au. In our tests it moved some heavy elements' by next to nothing, and Bi's in Bi₂Se₃ by over half.", "The line was fitted to shifts from −1.47 to +2.45 mm/s, so one outside that range may be further off."], "values": {"sites": {"Au1": {"isomer_shift_mm_per_s": null, "quadrupole_splitting_mm_per_s": 0.54, "Vzz_1e21_V_per_m2": 5.05, "asymmetry": 0, "Vzz_axis": "along c (along its bonds to Al and Y)"}, "Au2": {"isomer_shift_mm_per_s": null, "quadrupole_splitting_mm_per_s": 1.84, "Vzz_1e21_V_per_m2": 17.4, "asymmetry": 0, "Vzz_axis": "along c (towards a neighbouring Sc)"}}}, "structure": {"cell": {"a": 4.565, "c": 24.975}, "sites": [["Y", "3a", 0, 0, 0], ["Sc", "3b", 0, 0, 0.5], ["Au", "6c", 0, 0, 0.1233], ["Au", "6c", 0, 0, 0.3901], ["Al", "6c", 0, 0, 0.2434]], "relaxed_in": "r²SCAN", "starting_structure": "a calculated one from the Alexandria database"}, "ground_state": {"method": "r²SCAN", "program": "dft", "energy_above_hull_meV_per_atom": 71, "magnetic_order": "none"}, "notes_on_the_results": {"notes": ["The parameters are for atoms at rest. Velocities are for the γ ray of 77.3 keV. The splitting has the sign of eQVzz, for the ground level's tabulated quadrupole moment Q of +547 mb (Stone, IAEA, INDC(NDS)-0833, 2021). A site's number counts its element's sites in the structure's order.", "At Au1 the isomer shift comes out as +4.15 mm/s.", "At Au2 the isomer shift comes out as +5.34 mm/s.", "By Löwdin's projections in the DFT code, Au1's d orbitals hold 9.61 electrons, and dxy + dx²−y² − (dxz + dyz)/2 − dz² is −0.02, with z along the axis of Vzz; Au2's d orbitals hold 9.60 electrons, and dxy + dx²−y² − (dxz + dyz)/2 − dz² is −0.01, with z along the axis of Vzz. These counts move charge from anions to cations, so they compare only between sites with like neighbours, and to about 0.03 electron. A positive imbalance makes Vzz more positive, but uneven p orbitals, which aren't counted, often outweigh it.", "The isomer shift is against a source in Pt, from the density at the nucleus by a straight line that is fitted to the measured shifts of 12 sites. It misses those by nearly a fifth of their range, so the shift isn't given as a value."]}, "run_times": {"this_property": ["r²SCAN single point with electric field gradients (8 atoms, 2,916 k-points): 4.3 min on 4 vCPUs (Intel Xeon).", "r²SCAN single point with electric field gradients on a coarser k-mesh as a check (8 atoms, 1,372 k-points): 40 s on 4 vCPUs (Intel Xeon).", "r²SCAN single point (8 atoms, 722 k-points): 19 s on 4 vCPUs (Intel Xeon).", "Together these used 21 vCPU-minutes."]}}